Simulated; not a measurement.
{"formula": "TbNi4As2", "space_group": "P4_2/mnm", "property": "relaxed structure and formation energy", "method": {"name": "r²SCAN", "program": "our DFT code", "known_error": "On compounds of trivalent lanthanides with 4f in the core in our tests, it missed measured volumes by 1.5% and five formation enthalpies by 0.1 eV per atom on average. Its competing phases and elements may have used one too. Put on one zero, their energies agreed within 0.13 meV per atom in nine of ten, but about one magnetic run in fifty ended in another state."}, "notes": ["A learned potential took the relaxation's first steps, and DFT finished it. No distortion of lower symmetry was looked for, except any that an order of spins or orbitals brings, so the crystal may be unstable against one.", "The hull is built from a list of measured and predicted phases of these elements, in the same method. Most of those were relaxed by a learned potential and then loosely by DFT, which in a few left the potential's cell as it was.", "The states at the Fermi level are averaged over about 0.1 eV.", "Our list of phases has no other structure of this formula, so none was compared.", "Tb is calculated as trivalent, with its 4f electrons held in the core, so their moment and levels are left out. Its PAW file is pslibrary's, regenerated with an added f projector that was set by agreement with VASP.", "Holding 4f in the core leaves false steps in formation energy from one lanthanide to the next. The energy above the hull mostly cancels these steps. A frozen 4f shell overstates the lanthanides' contraction."], "structure": {"cell": {"a": 7.218, "c": 3.733}, "sites": [["Tb", "2a", 0, 0, 0], ["Ni", "8i", 0.1534, 0.5875, 0], ["As", "4f", 0.2814, 0.2814, 0]], "relaxed_in": "r²SCAN", "before_relaxation": {"source": "a calculated one from the Materials Project", "space_group": "P4_2/mnm", "cell": {"a": 7.211, "c": 3.74}, "sites": [["Tb", "2a", 0, 0, 0], ["Ni", "8i", 0.1528, 0.5885, 0], ["As", "4f", 0.2817, 0.2817, 0]]}}, "values": {"formation_energy_eV_per_atom": -0.657, "energy_above_hull_meV_per_atom": 9, "band_gap_eV": 0.0, "states_at_fermi_level_per_eV_per_atom": 0.73, "unenhanced_sommerfeld_coefficient_mJ_per_K2_per_mol_of_atoms": 1.73, "density_g_per_cm3": 9.28, "volume_Å3_per_atom": 13.89, "magnetic_order_without_4f_moments": "none", "dimensions_of_bonding": 3, "is_polar": false, "nearest_neighbours_Å": {"Ni–As": 2.38, "Tb–As": 2.87}, "neighbours": {"Tb": "6 As (2 at 2.87 and 4 at 2.91 Å), 12 Ni at 3.18 Å and 2 Tb at 3.73 Å [TbAs₆ octahedron, angles 80 to 100°]", "Ni": "3 As (2 at 2.38 and 1 at 2.39 Å), 6 Ni (1 at 2.55, 4 at 2.60 and 1 at 2.64 Å) and 3 Tb at 3.18 Å", "As": "6 Ni (4 at 2.38 and 2 at 2.39 Å) and 3 Tb (1 at 2.87 and 2 at 2.91 Å)"}, "lowest_mixture_of_other_formulas": [{"formula": "Tb6Ni20As13", "space_group": "P-6", "share_of_atoms": 0.796, "formation_energy_eV_per_atom": -0.743, "structure_is_by_analogy": true}, {"formula": "Ni", "share_of_atoms": 0.163}, {"formula": "TbAs", "space_group": "Fm-3m", "share_of_atoms": 0.041, "formation_energy_eV_per_atom": -1.825, "structure_is_from": "the Materials Project"}], "energy_above_that_mixture_meV_per_atom": 9}, "notes_on_the_results": {"notes": ["Through its 6 As, Tb shares edges with 2 Tb and 12 Ni, and corners with 8 Tb (Tb–As–Tb 140°) and 12 Ni. Through its 3 As, Ni shares edges with 3 Tb and 1 Ni, and corners with 3 Tb and 13 Ni (Ni–As–Ni 66 to 148°).", "The formation energy is relative to hcp Tb (taken without spin, though weak 5d moments would lower that metal by about 20 meV per atom in r²SCAN with 4f frozen), ferromagnetic fcc Ni and black As (not its usual form).", "The relaxed crystal is itself among the listed phases, one from the Materials Project, and the Materials Project or the COD lists a sample in its space group.", "No lower state came from starting with parallel or opposed spins."]}, "run_times": {"relaxation_and_ground_state": ["The learned potential PET-OMat, first guess at the structure, which DFT may not use (14 atoms): 8 s on 4 vCPUs (AMD EPYC).", "Our DFT code, r²SCAN single point, 12 runs (14 atoms): from 14 s (160 k-points, light settings) to 53 s (160 k-points, spin-polarised, light settings) on 4 vCPUs (AMD EPYC), summing to 6.0 min.", "Our DFT code, r²SCAN single point (28 atoms, 96 k-points, spin-polarised, light settings): 53 s on 16 vCPUs (AMD EPYC).", "Our DFT code, r²SCAN relaxation (14 atoms, 192 k-points, 5 steps): 9 s on 16 vCPUs (AMD EPYC).", "Our DFT code, r²SCAN single point with band energies (14 atoms, 224 k-points, bands at 138 k-points): 17 s on 16 vCPUs (AMD EPYC).", "Together these used 46 vCPU-minutes."]}}